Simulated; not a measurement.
{"defect": "a dangling bond on Ge, backed by three Ge", "passivant": "P in place of the Ge", "place": "0.6 Å into the Ge from interface 2, the lower (001) face of Ge under HfO₂", "stack": "HfO₂ on Ge(001)", "series": ["one dangling bond's passivants (at H107, a dangling bond on Ge, backed by three Ge) in a stack of HfO₂ on Ge(001), by the passivant", "P in place of the Ge on the dangling bonds in a stack of HfO₂ on Ge(001)"], "model": "The clean cell has 215 atoms and is 11.4 × 11.4 Å in the plane. It repeats 15 Å of Ge and 13 Å of amorphous HfO₂, with no vacuum. The cell is a periodic stack of 15 Å of Ge(001), at its own r²SCAN lattice in the plane, and 13 Å of amorphous HfO₂, of about 10.0 g/cm³. The channel's two faces have 24 Ge–O and 4 Ge–H bonds, and 2 Ge–Ge between their own atoms. The film has just enough oxygen to close every shell. The learned potentials NEP89 and PET-MAD melted the film and cooled it over about 160 ps, with restraints that kept the faces' chosen bonds, the layers and a small dipole, and kept it from crystallising. It was chosen from several such quenches for a clean gap and a weak field in the channel, in r²SCAN. r²SCAN made and undid 12 defects in it, to let it settle, and relaxed its atoms and its period. A real interface has many local structures, and this is only one model.", "method": "Plane-wave PAW DFT in our DFT code, with waves that fade out about a cutoff of 510 eV and end at 561, the one k-point (¼, ¼, ¼) and 0.01 eV of Gaussian smearing. The meta-GGA r²SCAN and the screened hybrid HSE06 each relaxed all the atoms, at a fixed lattice. The learned potential PET-MAD, which knows no charge, relaxed 8 starts of the bare defect and 14 with the passivant, and proposed their forms. Rough neutral single points, and then the relaxed states' orbitals, suggested which charges could be stable with the Fermi level between about -1.6 and 2.5 eV on HSE06's scale below. No charge past ±4 was tried, nor past ±2 in a cell that differs from the clean one only by an O atom or an added H. r²SCAN relaxed the likeliest forms, and any that were built by rule, with the charge +1, 0 or −1 when bare and 0, −1 or −2 with the passivant. HSE06 relaxed the lowest of them, and further starts. Each charge's lowest state was then solved again with a free spin and a search for lower electronic states. A charge counts only if it stays at the defect, and its periodic images are removed by this study's own solution of Komsa and Pasquarello's model for layered dielectrics. The single points are only of the charges that HSE06 holds. So small a cell can't show a shallow level. A layer's band edges are calculated apart, in the same functional on a k-mesh, and lined up by the potential at its inner atoms. They are the bulk material's, and lack a thin layer's confinement, though a monolayer's are those of the lone sheet. A crystal's have r²SCAN's shift from spin–orbit coupling, which nothing else has, and a glass's lie in the tails of its bands. No energy has vibrations or temperature.", "known_errors": "Against 10 measured activation energies of H₂'s reaction with dangling bonds and of the H's loss, with zero-point terms, HSE06 was 0.35 eV off on average (16% of their size). That missed our marks, but beat predicting no change between like cases. The others' mean misses were: HISS 0.36 eV (17%), r²SCAN 0.39 eV (18%). At the Si and Ge of a channel, its barriers counted from H₂ in the gas were on average 0.33 eV too low (21%), and its energies to free an H atom 0.48 eV too high (18%). Some of the measured barriers count from H₂ dissolved in the oxide, which could move that first error by 0.1 eV (6%) either way. Those are all in Si, SiGe, SiC or SiO₂, and no other material's, passivant's or step's energy was checked. r²SCAN's anharmonic X–H stretches were on average 2.6% from 12 measured ones, some of them on free surfaces. That failed our check, as it did no better between like cases than predicting no change. Against 10 measured levels of dangling bonds at Si and SiC under SiO₂, HSE06 was 0.58 eV off on average (28% of the gap). That failed our check, as it did no better between like cases than predicting no change. On Si its +1/0 levels were on average 0.31 eV too low (28%), and its 0/−1 levels 0.13 eV too high (12%). On SiC those of a C adatom over a second-layer C, which may not be the measured centre, were 2.01 eV too high (62%). Against 46 measured levels of main-group defects in bulk crystals, placed in the middle of such stacks' channels, HSE06 gave a value for 43, and was 0.13 eV off on average (7% of the gap). That missed our marks, but beat predicting no change between like cases. Against 24 measured levels of transition metals placed likewise, HSE06 was 0.18 eV off on average (13% of the gap). That passed our check. Against 9 measured levels in insulators, which are less surely assigned, HSE06 gave a value for 7, and was 0.54 eV off on average (8% of the insulator's calculated gap), mostly too low. That missed our marks, but beat predicting no change between like cases. Against 36 measured valence offsets at insulators, HSE06 was 0.73 eV off on average (36% of their size), mostly too low. That missed our marks, but beat predicting no change between like cases. HSE06's isotropic hyperfine couplings were a median of 22% from 9 measured ones. That missed our marks, but beat predicting no change between like cases. This stack's HSE06 barrier for holes from Ge into amorphous HfO₂, as a mean over its interfaces, is 0.86 eV (32%) under the median of 6 laboratories' measurements, which span 0.6 eV. This stack's HSE06 barrier for electrons from Ge into amorphous HfO₂, as a mean over its interfaces, is 1.05 eV (53%) over the median of 3 laboratories' measurements. A 4×4 k-mesh moved r²SCAN's formation energies of seven defects by up to 0.03 eV (about 1%) in a stack on Si that is 12 Å wide, and a Si vacancy's by 0.18 eV (about 5%) in one of 11 Å. The search for forms had one round unless the method says two, and it can miss a lower one, above all in a glass. After one round, a harder search put some charge over 0.1 eV lower in r²SCAN in 18 of 70 random defects, by 0.55 eV on average (19% of those formation energies) and up to 1.3. After two, a third round did so in 8 of 50 others, by 0.47 eV on average (23% of those formation energies) and up to 1.0. A state with fewer than two unpaired electrons had our DFT code's light search for lower electronic states, and its standard one lowered none of 180 such states. In 139 defects, VASP's r²SCAN levels on the same structures differed by 0.02 eV on average (0.8% of the first layer's HSE06 gap). In 73 cases drawn at random, a wider search from another seed found a passivated form over 0.1 eV lower in r²SCAN for 21, by up to 3.44 eV (74% of its binding energy). In 69 cases, VASP's r²SCAN binding energy on the same structures differed by 0.03 eV on average (0.5%).", "notes": ["Bare: At a level outside the gap of Ge, one of the two charges would in time give its carrier to those bands. It stays at the defect here, since this thin cell's gap is wider or its own atoms hold it.", "With the passivant: Other charges were tried only in r²SCAN, which gave none that HSE06 took up. This cell can't show a shallow level."], "conventions": "Edges, levels and orbitals count from each functional's own valence edge of Ge, where that layer comes nearest to the bare defect. A built-in field makes that edge vary with depth, which moves any energy that changes the charge. A binding energy is what it takes to remove the passivant, and a reaction energy is negative where passivation gives energy off. A solid element has its r²SCAN structure, a dense k-mesh, and no spin unless it's Cr, Mn, Fe, Co or Ni. An energy at an edge or at mid-gap has the Fermi level there in Ge, and each defect in its lowest held charge. Atoms keep their numbers in the clean stack, added ones follow those, and z runs across the layers. Each near atom is at its periodic image nearest the defect, so a bond may cross the cell's edge. An IAO charge is an atom's charge in our DFT code's intrinsic atomic orbitals.", "band_edges_eV": {"HSE06": {"Ge": {"valence": 0.0, "conduction": 0.67}, "amorphous HfO₂": {"valence": -1.79, "conduction": 3.76}}, "HISS": {"Ge": {"valence": 0.0, "conduction": 0.93}, "amorphous HfO₂": {"valence": -2.1, "conduction": 4.25}}, "TASK": {"Ge": {"valence": 0.0, "conduction": 0.73}, "amorphous HfO₂": {"valence": -1.37, "conduction": 3.95}}, "r²SCAN": {"Ge": {"valence": 0.0, "conduction": 0.26}, "amorphous HfO₂": {"valence": -1.26, "conduction": 3.18}}, "G₀W₀ from HSE06, in the bulk crystal, on HSE06's scale, with no like correction to the defect's levels": {"known_error": "G₀W₀'s edges aren't shown to be better than the hybrids'.", "Ge": {"valence": -0.51, "conduction": 0.27}}}, "reaction_energy_at_mid-gap_eV": {"exchanging atoms with black P and Ge": {"HSE06": -0.64, "HISS": -0.81, "r²SCAN": -0.56}}, "effect on the gap of Ge": {"bare, it has the charge −1 across the gap, as a fixed charge or an ionised acceptor; with the passivant, it is neutral across the gap": ["HSE06", "r²SCAN"], "bare, it has a deep level in the gap; with the passivant, it is neutral across the gap": ["HISS"]}, "lowest_held_charges_as_the_Fermi_level_rises_through_that_gap": {"bare": {"HSE06": ["−1"], "HISS": ["0", "−1"], "TASK": ["−1"], "r²SCAN": ["−1"]}, "passivated": {"HSE06": ["0"], "HISS": ["0"], "r²SCAN": ["0"]}}, "charge_transition_levels_eV": {"bare": {"+1/0": {"HSE06": -0.29, "HISS": -0.16, "TASK": -0.54, "r²SCAN": -0.5}, "0/−1": {"HSE06": -0.04, "HISS": 0.25, "TASK": -0.16, "r²SCAN": -0.24}}, "passivated": "No deep level was found."}, "agreement_of_the_functionals": {"all_give_the_reaction_with_the_elements_one_sign": true, "all_give_one_effect_on_the_gap": false}, "bare_at_mid-gap_in_HSE06": [{"charge": "−1", "net_spin_moment_mu_B": 0, "atoms": [{"atom": "Ge5", "bonds_angstrom": {"Ge10": 2.511, "Ge13": 2.515, "Ge4": 2.609}, "bond_angles_degrees": [90.8, 93.7, 94.9], "iao_charge": -0.16, "iao_charge_in_the_clean_stack": 0.05}], "largest_move_of_a_host_atom_angstrom": {"within 5 Å": 0.51, "beyond": 0.06}, "included_correction_for_periodic_images_eV": 0.04}], "passivated_in_HSE06": [{"charge": "0", "net_spin_moment_mu_B": 0, "atoms": [{"atom": "P216", "bonds_angstrom": {"Ge10": 2.361, "Ge13": 2.368, "Ge4": 2.49}, "bond_angles_degrees": [100.3, 100.9, 103.3], "iao_charge": -0.17}, {"atom": "O93", "bonds_angstrom": {"Ge82": 1.71, "Hf214": 2.066}, "bond_angles_degrees": [143.9], "iao_charge": -0.8, "iao_charge_in_the_clean_stack": -0.8}, {"atom": "Hf137", "bonds_angstrom": {"O167": 2.008, "O172": 2.013, "O115": 2.047, "O211": 2.048, "O186": 2.088, "O89": 2.579}, "iao_charge": 1.54, "iao_charge_in_the_clean_stack": 1.56}, {"atom": "Hf119", "bonds_angstrom": {"O159": 2.004, "O195": 2.038, "O204": 2.068, "O148": 2.12, "O151": 2.245, "O190": 2.261}, "iao_charge": 1.56, "iao_charge_in_the_clean_stack": 1.56}, {"atom": "O125", "bonds_angstrom": {"Hf122": 2.06, "Hf153": 2.15, "Hf166": 2.279, "Hf202": 2.82}, "bond_angles_degrees": [80.3, 83.8, 102.1, 104.3, 123.8, 153.5], "iao_charge": -0.78, "iao_charge_in_the_clean_stack": -0.79}, {"atom": "O192", "bonds_angstrom": {"Hf153": 1.928, "Hf123": 2.008}, "bond_angles_degrees": [128.6], "iao_charge": -0.75, "iao_charge_in_the_clean_stack": -0.8}, {"atom": "Hf153", "bonds_angstrom": {"O192": 1.928, "O156": 2.073, "O178": 2.133, "O125": 2.15, "O173": 2.256, "O158": 2.38, "O204": 2.513}, "iao_charge": 1.54, "iao_charge_in_the_clean_stack": 1.56}, {"atom": "O198", "bonds_angstrom": {"Hf189": 2.009, "Hf202": 2.026, "Hf131": 2.267}, "bond_angles_degrees": [92.7, 103.2, 144.8], "iao_charge": -0.75, "iao_charge_in_the_clean_stack": -0.77}], "new_bonds_angstrom": {"Ge4–P216": 2.49, "Ge10–P216": 2.36, "Ge13–P216": 2.37, "O103–Hf199": 2.59, "Hf119–O148": 2.12, "Hf131–O198": 2.27, "Hf162–O178": 2.8, "Hf166–O173": 2.5}, "broken_bonds_angstrom": {"O93–Hf137": 3.3, "Hf119–O125": 2.94, "Hf119–O192": 3.14, "Hf153–O198": 2.98, "O176–Hf199": 2.98}, "largest_move_of_a_host_atom_angstrom": {"within 5 Å": 0.39, "beyond": 0.68}, "included_correction_for_periodic_images_eV": 0.0, "near_atoms_angstrom": {"P216": [0.0, 0.0, 0.0], "Ge10": [-0.92, -1.7, 1.35], "Ge13": [1.65, 0.86, 1.47], "Ge4": [-1.81, 1.71, 0.1], "O106": [-2.5, 1.96, -1.45], "Ge8": [2.96, 2.28, -0.01], "O101": [1.63, 3.3, -0.73], "Ge18": [-2.38, -0.51, 2.9], "Ge23": [0.47, 2.42, 2.92], "Ge2": [-2.46, -3.12, 0.05], "O111": [-0.32, 2.0, -3.43], "O110": [3.52, 1.34, -1.4], "O121": [1.89, -1.22, -3.34], "Ge12": [-0.95, 3.67, 1.36], "Ge9": [-3.7, 0.86, 1.37], "O102": [-3.59, -1.94, -0.72], "Ge21": [0.52, -3.28, 2.6], "Hf123": [1.65, -2.95, -4.42], "O158": [4.43, 0.6, -3.91], "O178": [4.53, -1.84, -3.66], "O192": [3.02, -2.39, -5.78], "O156": [3.07, 0.4, -6.36], "O173": [-4.75, -0.81, -5.27], "Hf189": [-4.03, 1.18, -5.81], "Hf153": [4.38, -1.03, -5.63], "O198": [5.46, 1.63, -6.41], "Hf166": [-4.17, -1.84, -7.47], "O167": [-2.2, -1.66, -8.41], "O204": [5.69, -3.13, -6.11], "Hf202": [4.11, 1.42, -7.91], "O125": [5.0, -1.25, -7.68], "Hf131": [-5.47, 3.86, -6.4], "O195": [2.86, -3.88, -8.2], "O159": [4.39, 5.58, -6.49], "Hf119": [4.8, -4.18, -7.65], "O190": [-4.42, -3.82, -8.33], "O115": [-4.55, -1.46, -9.67], "Hf137": [-2.62, -1.47, -10.36], "O211": [-2.71, 0.57, -10.43], "Hf122": [4.69, -1.15, -9.72], "O186": [-0.7, -2.08, -10.9], "Hf214": [-0.99, 1.74, -11.0], "O151": [4.9, -3.21, -9.67], "O172": [-2.89, -3.43, -10.75], "O148": [4.93, -5.48, -9.33], "O93": [-1.22, 0.48, -12.62], "O89": [-3.42, -1.32, -12.81], "Ge82": [-2.35, -0.13, -13.74]}}], "higher_forms_with_the_passivant": {"charge 0": {"HSE06": [{"eV_higher": 0.1, "net_spin_moment_mu_B": 0, "new_bonds_angstrom": {"Ge4–P216": 2.49, "Ge10–P216": 2.37, "Ge13–P216": 2.36}}], "r²SCAN": [{"eV_higher": 0.06, "net_spin_moment_mu_B": 0, "new_bonds_angstrom": {"Ge4–P216": 2.5, "Ge10–P216": 2.37, "Ge13–P216": 2.37}}]}}, "charges_tried_and_not_held_with_the_passivant": {"r²SCAN": {"−1": "an electron lay in the stack's own empty states, wholly or in part", "−2": "an electron lay in the stack's own empty states, wholly or in part"}}, "run_times": ["r²SCAN relaxation in our DFT code, 8 runs (214 to 215 atoms): 202 to 839 s each on 16 vCPUs (AMD EPYC, Intel Xeon).", "search of the defect's forms with the learned potential PET-MAD, 2 runs (214 atoms): 106 to 139 s each on 16 vCPUs (AMD EPYC, Intel Xeon).", "r²SCAN single point with a search for lower states in our DFT code, 4 runs (214 to 215 atoms): 178 to 524 s each on 32 vCPUs (AMD EPYC, Intel Xeon).", "r²SCAN rough single points on the proposed forms in our DFT code, 3 runs (214 atoms): 62 to 340 s each on 16 vCPUs (AMD EPYC, Intel Xeon).", "HSE06 relaxation in our DFT code (215 atoms): 27 s on one H200.", "HSE06 single point with a search for lower states in our DFT code, 4 runs (214 to 215 atoms): 62 to 68 s each on one H200.", "HSE06 relaxation in our DFT code, 3 runs (214 atoms): 314 to 709 s each on 32 vCPUs (AMD EPYC).", "HISS single point with a search for lower states in our DFT code, 4 runs (214 to 215 atoms): 72 to 97 s each on one H200.", "TASK single point with a search for lower states in our DFT code, 4 runs (214 to 215 atoms): 187 to 402 s each on 32 vCPUs (AMD EPYC, Intel Xeon).", "r²SCAN relaxation in our DFT code, 10 runs (214 to 215 atoms): 14 to 34 s each on one H100.", "r²SCAN single point with a search for lower states in our DFT code (214 atoms): 19 s on one H100.", "HSE06 relaxation in our DFT code, 2 runs (214 atoms): 20 to 24 s each on one H100.", "HSE06 single point with a search for lower states in our DFT code (214 atoms): 69 s on one H100.", "HISS single point with a search for lower states in our DFT code (214 atoms): 85 s on one H100."]}